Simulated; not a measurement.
{"step": "Al(CH3CH(CH2)CH3)2* + Ti(N(CH3)2)2Cl2* → Al(CH3CH(CH2)CH3)2Cl* + Ti(N(CH3)2)2Cl*", "abbreviations": {"CH3CH(CH2)CH3": "isobutyl, C4H9"}, "face": "γ-TiAl(110)", "about": "Part of a network of reactions for the thermal atomic layer deposition of TiAl on itself. The slab was cut from the crystal at rev-vdW-DF2's lattice (a = 2.808, c = 4.064 Å), and is 8.4 Å thick, with its lowest 57% of atoms held and Al outermost. Its indices are those of the usual four-atom cell, whose a is √2 times that one. In rev-vdW-DF2 it had the lowest surface energy, by only 1 to 3%, of 8 endings of 5 low-index faces that aren't polar, each in its smallest cell, at chemical potentials midway between those of the film's equilibria with its two neighbouring solids. In rev-vdW-DF2's tests of this slab with Cl, CO and an adatom, a finer k-mesh than the energies' moved an energy of adsorption by up to 0.02 eV (1.3%), a wider cell (where the site was the same) by 0.02 eV (1.4%), and more held layers by 0.09 eV (6.0%), where the percentages are of those energies' mean size. The film is taken to be this form of the crystal, though it may grow in another, or be amorphous. The clean slab has no moment in rev-vdW-DF2, but r²SCAN+rVV10 has a magnetic state that is 5 meV an atom lower, which isn't used.", "method": "Plane-wave PAW DFT in our DFT code. rev-vdW-DF2 made the structures and vibrations, from starts that learned potentials proposed, and r²SCAN+rVV10, optB88-vdW and RPBE are single points on those structures. optB88-vdW is close kin to rev-vdW-DF2, so their agreement shows little, and RPBE has no dispersion, so it binds large fragments too weakly. A star marks what is adsorbed. Each fragment is alone in its cell on a clean face, where a film that grows is crowded and rough. Energies are electronic, with no zero-point energy unless they say so. The slab is Al64Ti48, with its lowest 64 atoms held, in a cell of 1.83 nm² by 27.5 Å, with a dipole correction. Its k-mesh is 2×2 shifted for structures and 2×2 shifted for energies, which are extrapolated from a Gaussian smearing of 0.2 eV. Each energy had a search for lower electronic states. rev-vdW-DF2's also tested for a magnet, and the other methods have spin only where it found one. Wavenumbers are with the slab held still, so by the reduced mass the stretch of a bond to one of its atoms is too low, by up to about half where that atom is much the lighter. Reactants and products are each at their lowest found, and apart, from runs that aren't among those timed here. For a metal complex that any cycle doses, a whole silane, H2, O2, O3 and N2O, that is only among the forms in which it lands from the gas. Atoms count as bonded within 1.22 times the sum of their covalent radii plus 0.1 Å, and hollows of different stacking aren't told apart.", "search": "The learned potential PET-MAD began 18 scans and 40 guesses with the bonds half made, and refined the lowest, which it also tried at 24 other places. Another learned potential climbed from 32 copies of the lowest tops. DFT tried 2 of the lowest paths, and a lower one may exist. Moves between sites and conformers are taken to be faster than the step. One calculator jumped between all these structures, which is the likely cause of any warning on its trajectory's energy.", "known_errors": ["Against 15 barriers of small molecules on Ru, Rh, Ir and NiAl, derived from measurements (three are those of functionals that match molecular beams, one of them RPBE), the mean absolute error was 0.41 eV (46% of the mean size) in rev-vdW-DF2, 0.50 (55%) in r²SCAN+rVV10, 0.35 (39%) in optB88-vdW and 0.16 (18%) in RPBE. On average rev-vdW-DF2 put the 7 from the gas 0.56 eV (77%) too low, the 5 splittings on the surface 0.29 eV (31%) too low and the 3 recombinations 0.28 eV (22%) too high. In rev-vdW-DF2, 29 differences between them of over 0.2 eV (0.87 on average) were 58% off, and 86% had the right sign. So rev-vdW-DF2 missed our pass mark (0.2 eV and 25%, with differences under 50% off and 85% right in sign). RPBE met it. Trends between faces are barely tested. No measured case had a halogen, a precursor or a large ligand, or was on Mo or a silicide.", "In all 26 whole reactions that were checked against tabulated enthalpies (of metal halides, carbonyls and RuO₄), all four methods put the way from the gaseous precursor to the film too far uphill, by a mean 1.6 to 1.9 eV a molecule (47% to 57% of the mean size). Their spread doesn't show this error, and how it's shared among the steps is unknown.", "A random 162 steps were searched again on PET-MAD alone, about three times as hard and from another seed. In rev-vdW-DF2 its top was over 0.1 eV lower (about 14% of a typical barrier) in 24, and that much higher in 11. Only 10 of the lower ones were converged saddles that lead to the products, and those were at most 0.5 eV lower.", "As a test of the program alone, VASP made r²SCAN+rVV10 single points on the same structures for 1099 steps of smaller fragments without spin. Its barriers differed from our DFT code's by a mean 0.004 eV (0.6% of their mean size), and by at most 0.03."], "outcome": "The top is a saddle that was converged on DFT's forces, with a negative curvature along its mode. DFT relaxations from its two sides gave the structures before and after it. Those could stop at 0.05 eV/Å, so either may be a shelf and no true minimum.", "top_above_the_reactants_eV": {"rev-vdW-DF2": 0.56, "r²SCAN+rVV10": 0.61, "optB88-vdW": 0.5, "RPBE": 0.64, "range": "0.14 eV, 24% of their mean size (0.11 eV without RPBE)"}, "reaction_energy_eV": {"rev-vdW-DF2": 0.1, "r²SCAN+rVV10": 0.09, "optB88-vdW": 0.09, "RPBE": -0.07, "range": "0.17 eV, of values near zero (0.01 eV without RPBE)", "signs": "differ, but only by RPBE's"}, "rates": {"about": "By transition-state theory, at kT/h over the highest in free energy of the top and the two sides, with no tunnelling, diffusion or count of equivalent paths. Where two fragments meet, a constant is per site, and is to be multiplied by both coverages. The adsorbate's atoms vibrate harmonically on a rigid slab, with imaginary modes and those under 50 cm⁻¹ raised to that, which understates the entropy of what is loosely bound.", "°C": [200, 300, 400], "forward": {"rev-vdW-DF2_zero_point_change_to_the_top_eV": -0.02, "rev-vdW-DF2_prefactor_over_the_top_at_300_°C_per_s": "1.1e+13", "log10_rate_constant_per_s": {"rev-vdW-DF2": [7.3, 8.3, 9.1], "r²SCAN+rVV10": [6.8, 7.9, 8.7], "optB88-vdW": [7.9, 8.8, 9.5], "RPBE": [6.4, 7.6, 8.5], "range": [1.5, 1.2, 1.0], "range_without_RPBE": [1.1, 0.9, 0.8]}}, "backward": {"rev-vdW-DF2_zero_point_change_to_the_top_eV": 0.02, "rev-vdW-DF2_prefactor_over_the_top_at_300_°C_per_s": "8.6e+11", "log10_rate_constant_per_s": {"rev-vdW-DF2": [6.9, 7.8, 8.4], "r²SCAN+rVV10": [6.3, 7.3, 8.0], "optB88-vdW": [7.3, 8.1, 8.7], "RPBE": [4.2, 5.5, 6.5], "range": [3.1, 2.6, 2.2], "range_without_RPBE": [1.0, 0.8, 0.7]}}}, "in_rev-vdW-DF2": {"apart": {"Al(CH3CH(CH2)CH3)2*": "Al to 3 Al and 1 Ti; C to 1 Al", "Ti(N(CH3)2)2Cl2*": "Ti to 4 Al and 1 Ti; N to 1 Al (×2); Cl to 1 Al (×2)", "Al(CH3CH(CH2)CH3)2Cl*": "Al to 3 Al and 1 Ti; C to 1 Al; Cl to 1 Al", "Ti(N(CH3)2)2Cl*": "Ti to 4 Al and 1 Ti; N to 1 Al (×2)"}, "along_the_path": {"before": {"eV_against_the_top_on_the_structures_mesh": -0.57, "parting_Ti28–Cl47_Å": 2.39, "forming_Al1–Cl47_Å": 4.77, "bonded": "Al to 4 Al and 1 Ti; C to 1 Al; Ti to 4 Al and 1 Ti; N to 1 Al (×2); Cl to 1 Al (×2)"}, "top": {"eV_against_the_top_on_the_structures_mesh": 0.0, "parting_Ti28–Cl47_Å": 3.55, "forming_Al1–Cl47_Å": 3.59, "bonded": "Al to 4 Al and 1 Ti; C to 1 Al; Ti to 4 Al and 1 Ti; N to 1 Al (×2); Cl to 2 Al; Cl to 1 Al"}, "after": {"eV_against_the_top_on_the_structures_mesh": -0.47, "parting_Ti28–Cl47_Å": 4.89, "forming_Al1–Cl47_Å": 2.44, "bonded": "Al to 3 Al and 1 Ti; C to 1 Al; Ti to 4 Al and 1 Ti; N to 1 Al (×2); Cl to 1 Al (×2)"}}, "at_the_top": {"bonds_to_the_slab_Å": {"Al1–Al(s)": [2.65, 2.88, 2.96, 3.14], "Al1–Ti(s)": [2.74], "C2–Al(s)": [2.43], "Ti28–Ti(s)": [2.71], "Ti28–Al(s)": [2.82, 2.85, 2.86, 3.04], "N33–Al(s)": [1.98], "N42–Al(s)": [1.98], "Cl47–Al(s)": [2.42, 2.67], "Cl48–Al(s)": [2.44]}, "own_bonds_Å": {"Al1–C2": 2.12, "C2–C5": 1.54, "C5–C7": 1.53, "C5–C11": 1.53, "Al1–C15": 2.0, "C15–C18": 1.54, "C18–C20": 1.53, "C18–C24": 1.53, "Ti28–N33": 2.19, "C29–N33": 1.48, "N33–C34": 1.48, "Ti28–N42": 2.21, "C38–N42": 1.48, "N42–C43": 1.48, "Ti28–Cl48": 2.4}, "bader_charge_e": -2.27, "bader_charges_e": {"Al1": 1.22, "C2": -0.78, "C5": 0.09, "C7": 0.02, "C11": 0.01, "C15": -0.66, "C18": 0.09, "C20": 0.03, "C24": 0.02, "Ti28": 1.19, "C29": 0.28, "N33": -1.36, "C34": 0.3, "C38": 0.29, "N42": -1.36, "C43": 0.29, "Cl47": -0.84, "Cl48": -0.74}, "work_function_eV": {"clean": 4.27, "with_it": 3.91}, "d_band_centre_of_the_bonded_atoms_when_clean_eV": 1.13, "largest_move_of_a_slab_atom_Å": 0.22, "wavenumbers_cm-1": "63i 32 43 49 57 59 71 74 80 90 100 105 112 114 122 137 142 150 157 159 178 186 199 205 213 214 223 237 239 240 245 252 264 266 275 285 289 294 302 308 322 341 366 376 391 395 404 425 504 506 517 550 600 635 797 808 884 889 893 900 925 932 934 942 986 996 1012 1016 1043 1052 1068 1069 1087 1089 1120 1123 1134 1141 1152 1166 1173 1193 1198 1207 1292 1298 1302 1305 1343 1345 1355 1362 1368 1384 1384 1385 1411 1413 1415 1418 1421 1425 1433 1434 1435 1436 1437 1440 1446 1446 1448 1448 1450 1452 2778 2862 2864 2879 2879 2880 2888 2894 2904 2909 2913 2914 2918 2923 2930 2934 2939 2947 2972 2976 2982 2985 2988 2989 2991 2998 3019 3024 3037 3050", "structure_Å": "Al1 0.00 0.00 1.44; C2 0.31 -1.84 2.44; H3 0.44 -2.88 2.04; H4 1.36 -1.60 2.72; C5 -0.56 -2.02 3.71; H6 -0.53 -1.08 4.28; C7 0.02 -3.12 4.61; H8 -0.57 -3.23 5.53; H9 0.00 -4.09 4.08; H10 1.06 -2.90 4.88; C11 -2.02 -2.32 3.36; H12 -2.10 -3.23 2.75; H13 -2.62 -2.47 4.27; H14 -2.48 -1.50 2.79; C15 -0.46 1.23 2.95; H16 -0.82 2.19 2.54; H17 -1.36 0.77 3.40; C18 0.59 1.51 4.06; H19 1.22 0.62 4.21; C20 -0.09 1.83 5.39; H21 -0.73 2.73 5.29; H22 -0.73 1.00 5.73; H23 0.65 2.04 6.18; C24 1.51 2.67 3.65; H25 2.30 2.83 4.40; H26 2.00 2.49 2.68; H27 0.93 3.60 3.56; Ti28 7.02 0.31 1.53; C29 5.47 2.70 2.73; H30 4.65 2.30 2.11; H31 5.32 3.79 2.83; H32 5.39 2.25 3.74; N33 6.79 2.41 2.12; C34 7.80 3.15 2.92; H35 7.89 2.73 3.93; H36 8.78 3.12 2.43; H37 7.49 4.21 3.00; C38 5.79 -2.26 2.94; H39 4.85 -2.11 2.40; H40 5.72 -1.73 3.91; H41 5.87 -3.34 3.15; N42 6.96 -1.81 2.15; C43 8.16 -2.36 2.82; H44 8.28 -1.94 3.83; H45 9.06 -2.14 2.24; H46 8.06 -3.46 2.92; Cl47 3.53 0.06 2.11; Cl48 9.24 0.51 2.42; Ti(s) 0.00 0.26 -1.29; Al(s) -0.13 -2.27 0.09; Al(s) -2.36 -0.62 -0.08; Al(s) 0.06 2.77 -0.04; Al(s) 2.32 1.15 0.00; Ti(s) 6.94 0.30 -1.19; Al(s) 6.82 -2.22 0.22; Al(s) 4.55 -0.58 0.00; Al(s) 6.96 2.80 0.19; Al(s) 9.32 1.11 0.06"}}, "notes": ["Whatever has over nine atoms other than H is in a wider cell than the rest. Each energy is taken against its own cell's clean slab."], "run_times": ["a search for a fragment's poses with the learned potential PET-MAD (139 atoms): 1,847 s on 16 vCPUs (Intel Xeon).", "a search for a step's saddles with the learned potential PET-MAD (160 atoms): 3,115 s on 16 vCPUs (AMD EPYC).", "rev-vdW-DF2 search for a saddle and its ends in our DFT code, with the learned potential PET-MAD choosing the steps, 2 runs (160 atoms): 1,435 to 1,863 s each on 16 vCPUs (AMD EPYC, Intel Xeon).", "rev-vdW-DF2 relaxation of a slab in our DFT code (112 atoms): 58 s on 16 vCPUs (AMD EPYC).", "rev-vdW-DF2 single point on a slab in our DFT code, with a search for lower electronic states, 3 runs (112 to 160 atoms): 32 to 666 s each on 16 vCPUs (AMD EPYC).", "r²SCAN+rVV10 single point on a slab in our DFT code, with a search for lower electronic states, 2 runs (112 to 160 atoms): 96 to 171 s each on 16 vCPUs (AMD EPYC).", "optB88-vdW single point on a slab in our DFT code, with a search for lower electronic states, 2 runs (112 to 160 atoms): 53 to 81 s each on 16 vCPUs (AMD EPYC, Intel Xeon).", "RPBE single point on a slab in our DFT code, with a search for lower electronic states, 2 runs (112 to 160 atoms): 35 to 57 s each on 16 vCPUs (AMD EPYC).", "searches for saddles and their ends with a learned potential, and not DFT (160 atoms): 46 s on one shared H100.", "rev-vdW-DF2 force constants of an adsorbate by finite differences in our DFT code, 8 runs (160 atoms): 1,022 to 2,745 s each on 16 vCPUs (AMD EPYC, Intel Xeon)."]}